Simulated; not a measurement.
{"material": "amorphous SiO₂/largely crystalline HfO₂ with an oxide layer of 50% Ba and 50% Bi", "family": "dipole layers between amorphous silica and largely crystalline hafnia", "design": {"dopant": "Ba", "codopant": "Bi", "share": 50}, "added_cations_1e14_per_cm2": {"Ba": 3.63, "Bi": 3.63}, "method": "Learned potentials made this structure. NEP89 quenched the two films, and PET-MAD relaxed them, and then, with every mass set to 25 u, melted the middle of the stack at 5000 K, held it at 3200 K for 4.5 ps, cooled it to 1400 K in 9 ps and then to 100 K, and relaxed it. r²SCAN at 500 eV (PAW, Γ point, dipole correction) then relaxed it for up to 12 steps, towards 0.12 eV/Å. Atoms tagged 0 stayed where the potentials put them, and those tagged 2 moved as one body. The undoped stacks' and crystalline oxides' values were calculated beforehand in the DFT code, with the same PAW files. A threshold shift is the vacuum step of a blank, which is the same stack with a layer of HfO₂, less this stack's.", "check_against_measurements": "This method missed its check: for six elements, differences between mean shifts were 0.32 V off, where 0.25 was allowed and predicting no change gives 0.44. That supports a large change's direction, and not its size. The other quantities are unchecked. No measured shift was compared for Ba. No measured shift was compared for Bi.", "limits": "There is no silicon channel, gate metal or fixed charge, and the layer was put at the interface by hand. The potentials have no explicit long-range electrostatics. PET-MAD's energies favour large dipoles more than r²SCAN's do, so it probably exaggerates differences between layers. The slab's free faces can set its gap. The melt's height is fixed by an assumed volume for each oxide, which the added thickness mostly repeats.", "note": "This is one small glass. Its step scatters from glass to glass by 0.6 to 1.2 V, depending on the layer, so only the mean of many is a prediction. A state's shares are as the DFT code divides it among the atoms, and another division would give other shares.", "zero_of_the_shifts": "The blank only adds HfO₂ to HfO₂, which should shift nothing, yet its vacuum step lies 0.26 ± 0.05 V from that of the stack with no layer, for an unknown cause. So the zero of these shifts is unsure by about that much, and those from the blank were mostly more negative than the measured ones.", "threshold_shift_of_all_cells_V": {"mean": -1.156, "standard_error": 0.077, "cells": 127, "mean_from_the_stack_with_no_layer": -0.893}, "r2SCAN": {"vacuum_step_hafnia_less_silica_eV": -1.105, "slab_gap_eV": 3.239, "highest_filled_state_shares": {"O": 0.94, "Si": 0.0, "Hf": 0.03, "Ba": 0.0, "Bi": 0.03}, "lowest_empty_state_shares": {"O": 0.46, "Si": 0.02, "Hf": 0.06, "Ba": 0.07, "Bi": 0.4}, "threshold_shift_V": -0.512, "largest_force_left_eV_per_angstrom": 0.113, "dopants": {"Ba": {"effective_coordination_number": 6.03, "oxygen_bond_angstrom": 2.726, "share_of_its_oxygens_on_Si": 0.65, "share_of_its_oxygens_on_Hf": 0.42}, "Bi": {"effective_coordination_number": 3.74, "oxygen_bond_angstrom": 2.195, "share_of_its_oxygens_on_Si": 0.53, "share_of_its_oxygens_on_Hf": 0.53}}, "Si_O_Si_bridges": 42, "oxygens_on_one_Si": 12, "O_O_bonds": 0}, "structure_from_the_learned_potentials": {"cell_angstrom": [10.5, 10.5, 30.0], "elements": "O O O O Si O Si O O O O O Si O O Si Si Si O Si Si O O O Si O Si O O Si O O O Si O O O O O Si Si O O Si O O O O O Si Si O O O O O O Si Si O Si O O O Si Si O O Si O O Si O O Hf Hf O O O O O O O O O Hf Hf O Hf O Hf Hf Hf Hf O O Hf O Hf O O O O O O O O Hf Hf O Hf Hf Hf O O O Hf O O O O O O Hf O Hf O O O O O O Hf Hf O O O Hf O O O O Hf Hf Ba O Bi O O Bi Bi O Ba O Ba O Bi O O O O Ba", "tags": "101100001101111010111001000011101101111100010001011101000000111001010010112112121122211212111222212212111212222211222221211211111212212111122212111111111111111111", "positions_angstrom": [[4.019, 8.595, 10.186], [8.443, 6.073, 8.016], [6.282, 5.24, 12.38], [0.178, 10.096, 13.078], [9.724, 2.888, 8.497], [2.887, 0.908, 8.202], [4.263, 3.494, 7.169], [10.034, 6.24, 6.006], [0.705, 9.11, 10.358], [8.427, 10.341, 14.362], [4.219, 4.968, 6.502], [8.929, 7.692, 14.033], [3.464, 1.813, 9.436], [5.629, 6.35, 10.044], [0.503, 4.349, 13.533], [7.697, 0.242, 6.027], [9.957, 0.433, 14.284], [8.454, 5.959, 6.382], [6.955, 1.768, 11.31], [1.945, 4.441, 14.373], [6.709, 6.32, 11.262], [3.634, 6.554, 8.364], [2.22, 6.694, 6.2], [6.416, 8.694, 14.332], [1.938, 1.7, 7.115], [7.77, 4.581, 5.792], [6.352, 8.117, 6.286], [4.83, 7.526, 6.142], [7.553, 3.957, 9.798], [6.034, 0.468, 10.901], [8.941, 3.413, 12.004], [3.028, 2.708, 6.413], [8.9, 8.77, 9.164], [8.591, 5.202, 9.376], [8.655, 2.882, 7.31], [9.166, 1.968, 9.75], [4.231, 7.908, 13.042], [5.51, 10.185, 12.267], [2.557, 2.068, 10.703], [8.15, 2.748, 10.764], [7.491, 9.409, 8.67], [9.236, 10.458, 5.583], [0.541, 7.594, 8.101], [8.014, 8.806, 14.758], [6.641, 9.567, 5.554], [3.904, 3.24, 8.762], [10.012, 4.357, 9.132], [6.839, 9.925, 10.033], [6.643, 8.289, 7.869], [4.14, 7.07, 9.841], [9.584, 3.525, 13.507], [6.711, 7.822, 11.928], [7.672, 0.173, 7.661], [2.865, 5.581, 13.524], [0.144, 10.117, 7.868], [0.609, 8.67, 5.699], [5.844, 3.1, 6.998], [0.024, 8.908, 8.949], [0.727, 7.261, 6.5], [7.322, 1.73, 5.475], [2.978, 6.897, 12.582], [0.198, 0.3, 15.726], [3.279, 6.267, 11.094], [1.306, 0.767, 5.943], [0.179, 10.134, 6.238], [5.691, 8.643, 12.866], [0.671, 2.4, 7.916], [8.559, 4.219, 14.536], [3.73, 6.478, 6.767], [7.495, 7.1, 5.74], [4.791, 1.078, 10.087], [7.357, 3.101, 6.381], [1.991, 4.985, 19.982], [2.194, 8.21, 20.256], [7.405, 7.076, 24.097], [0.266, 3.544, 20.112], [8.81, 7.178, 19.112], [8.553, 1.826, 24.525], [3.458, 3.716, 18.129], [8.879, 3.578, 22.712], [7.396, 1.215, 20.441], [3.75, 6.413, 18.23], [3.303, 5.322, 24.523], [0.905, 3.573, 22.519], [0.866, 8.826, 24.478], [2.036, 0.256, 20.394], [9.002, 0.016, 20.25], [8.554, 8.824, 24.525], [7.202, 8.376, 18.092], [6.154, 3.578, 22.513], [5.487, 5.329, 17.708], [3.983, 7.226, 20.109], [3.682, 3.633, 20.148], [7.406, 3.576, 24.099], [3.309, 8.83, 24.522], [6.113, 8.828, 24.466], [4.745, 8.828, 22.992], [8.69, 10.139, 18.266], [9.997, 8.827, 23.003], [3.308, 1.827, 24.521], [0.474, 3.888, 18.166], [3.624, 3.576, 22.704], [3.608, 0.291, 19.326], [2.064, 2.3, 20.35], [4.352, 5.422, 20.967], [3.629, 7.077, 22.712], [2.804, 3.097, 14.278], [4.744, 1.828, 22.992], [7.408, 0.075, 24.098], [0.864, 1.828, 24.48], [9.996, 1.827, 23.004], [2.158, 3.575, 24.102], [5.649, 0.115, 19.833], [9.961, 8.759, 20.92], [8.878, 7.079, 22.707], [6.108, 5.327, 24.469], [2.158, 7.076, 24.103], [6.155, 7.075, 22.511], [0.907, 7.079, 22.518], [7.496, 5.131, 21.013], [3.628, 0.079, 22.705], [4.928, 2.066, 20.86], [0.57, 0.048, 19.117], [2.163, 0.076, 24.104], [7.243, 4.261, 16.968], [7.57, 6.992, 20.726], [8.635, 3.306, 19.315], [10.04, 1.716, 20.922], [4.774, 8.897, 20.89], [0.861, 5.331, 24.47], [7.33, 9.153, 20.205], [8.551, 5.329, 24.522], [4.742, 5.326, 22.994], [6.948, 3.268, 20.524], [6.112, 1.829, 24.466], [6.134, 1.65, 18.144], [5.691, 9.549, 18.116], [2.034, 5.178, 17.844], [0.84, 6.799, 18.228], [8.881, 0.076, 22.713], [0.907, 0.075, 22.523], [6.156, 0.076, 22.512], [0.475, 7.094, 20.172], [9.992, 5.33, 22.998], [2.61, 10.159, 11.657], [9.896, 1.999, 13.946], [6.655, 5.419, 14.81], [1.644, 7.776, 12.722], [6.058, 6.942, 19.362], [7.975, 2.334, 17.487], [10.124, 8.212, 12.197], [4.939, 4.665, 15.842], [9.391, 5.728, 16.796], [6.632, 6.764, 16.846], [3.982, 1.91, 16.571], [8.342, 8.611, 16.332], [10.457, 9.434, 17.326], [10.135, 5.367, 20.888], [5.65, 4.059, 19.285], [8.259, 6.197, 10.635], [1.628, 5.044, 15.846], [4.117, 3.731, 11.98]]}, "structure_after_r2SCAN": {"cell_angstrom": [10.5, 10.5, 30.0], "elements": "O O O O Si O Si O O O O O Si O O Si Si Si O Si Si O O O Si O Si O O Si O O O Si O O O O O Si Si O O Si O O O O O Si Si O O O O O O Si Si O Si O O O Si Si O O Si O O Si O O Hf Hf O O O O O O O O O Hf Hf O Hf O Hf Hf Hf Hf O O Hf O Hf O O O O O O O O Hf Hf O Hf Hf Hf O O O Hf O O O O O O Hf O Hf O O O O O O Hf Hf O O O Hf O O O O Hf Hf Ba O Bi O O Bi Bi O Ba O Ba O Bi O O O O Ba", "tags": "101100001101111010111001000011101101111100010001011101000000111001010010112112121122211212111222212212111212222211222221211211111212212111122212111111111111111111", "positions_angstrom": [[4.047, 8.613, 10.17], [8.443, 6.073, 8.016], [6.284, 5.227, 12.296], [0.196, 9.99, 12.98], [9.724, 2.888, 8.497], [2.887, 0.908, 8.202], [4.263, 3.494, 7.169], [10.034, 6.24, 6.006], [0.725, 9.087, 10.347], [8.465, 10.365, 14.246], [4.219, 4.968, 6.502], [8.926, 7.694, 13.945], [3.45, 1.815, 9.432], [5.673, 6.39, 9.978], [0.543, 4.341, 13.382], [7.697, 0.242, 6.027], [10.005, 0.419, 14.124], [8.454, 5.959, 6.382], [6.951, 1.777, 11.29], [1.96, 4.423, 14.26], [6.725, 6.328, 11.216], [3.634, 6.554, 8.364], [2.22, 6.694, 6.2], [6.438, 8.757, 14.278], [1.938, 1.7, 7.115], [7.77, 4.581, 5.792], [6.352, 8.117, 6.286], [4.83, 7.526, 6.142], [7.536, 3.946, 9.736], [6.027, 0.479, 10.882], [8.923, 3.482, 11.919], [3.028, 2.708, 6.413], [8.9, 8.774, 9.17], [8.589, 5.189, 9.362], [8.655, 2.882, 7.31], [9.161, 1.958, 9.734], [4.279, 7.888, 13.02], [5.506, 10.192, 12.241], [2.53, 2.063, 10.684], [8.136, 2.755, 10.724], [7.491, 9.409, 8.67], [9.236, 10.458, 5.583], [0.541, 7.594, 8.101], [8.042, 8.839, 14.648], [6.641, 9.567, 5.554], [3.904, 3.24, 8.762], [10.012, 4.357, 9.132], [6.825, 9.931, 10.019], [6.643, 8.289, 7.869], [4.174, 7.09, 9.816], [9.631, 3.508, 13.394], [6.739, 7.822, 11.898], [7.672, 0.173, 7.661], [2.924, 5.537, 13.44], [0.144, 10.117, 7.868], [0.609, 8.67, 5.699], [5.844, 3.1, 6.998], [0.024, 8.908, 8.949], [0.727, 7.261, 6.5], [7.322, 1.73, 5.475], [3.037, 6.878, 12.547], [0.259, 0.349, 15.563], [3.338, 6.269, 11.053], [1.306, 0.767, 5.943], [0.179, 10.134, 6.238], [5.715, 8.647, 12.822], [0.671, 2.4, 7.916], [8.625, 4.13, 14.48], [3.73, 6.478, 6.767], [7.495, 7.1, 5.74], [4.783, 1.1, 10.085], [7.357, 3.101, 6.381], [1.93, 5.067, 19.795], [2.128, 8.341, 20.023], [7.332, 7.208, 23.874], [0.216, 3.655, 19.915], [8.754, 7.305, 18.929], [8.48, 1.958, 24.302], [3.4, 3.801, 17.945], [8.806, 3.709, 22.489], [7.353, 1.345, 20.264], [3.68, 6.521, 18.036], [3.23, 5.454, 24.3], [0.832, 3.705, 22.296], [0.793, 8.957, 24.255], [2.042, 0.355, 20.185], [8.957, 0.152, 20.053], [8.481, 8.956, 24.302], [7.16, 8.504, 17.914], [6.081, 3.71, 22.289], [5.408, 5.455, 17.531], [3.923, 7.361, 19.9], [3.614, 3.75, 19.962], [7.332, 3.708, 23.876], [3.236, 8.961, 24.298], [6.04, 8.959, 24.243], [4.672, 8.96, 22.769], [8.658, 10.294, 18.062], [9.924, 8.958, 22.78], [3.235, 1.958, 24.298], [0.422, 3.972, 17.974], [3.551, 3.708, 22.481], [3.563, 0.45, 19.04], [2.011, 2.399, 20.169], [4.275, 5.561, 20.754], [3.556, 7.209, 22.489], [2.801, 3.068, 14.218], [4.671, 1.96, 22.768], [7.335, 0.207, 23.875], [0.791, 1.96, 24.257], [9.923, 1.959, 22.781], [2.085, 3.707, 23.879], [5.625, 0.246, 19.648], [9.903, 8.894, 20.704], [8.804, 7.211, 22.484], [6.035, 5.459, 24.246], [2.085, 7.208, 23.88], [6.082, 7.207, 22.287], [0.834, 7.211, 22.295], [7.452, 5.244, 20.817], [3.555, 0.211, 22.482], [4.868, 2.173, 20.644], [0.548, 0.193, 18.934], [2.09, 0.208, 23.88], [7.207, 4.407, 16.776], [7.5, 7.098, 20.533], [8.57, 3.435, 19.086], [9.962, 1.857, 20.707], [4.686, 9.059, 20.665], [0.787, 5.462, 24.247], [7.273, 9.293, 19.997], [8.478, 5.461, 24.298], [4.669, 5.458, 22.771], [6.89, 3.388, 20.297], [6.039, 1.961, 24.242], [6.131, 1.832, 17.998], [5.682, 9.723, 17.893], [1.984, 5.251, 17.669], [0.796, 6.886, 18.037], [8.808, 0.208, 22.489], [0.834, 0.207, 22.3], [6.083, 0.207, 22.289], [0.399, 7.215, 19.966], [9.919, 5.461, 22.774], [2.597, 10.176, 11.671], [9.986, 1.955, 13.684], [6.681, 5.415, 14.737], [1.712, 7.754, 12.716], [5.985, 7.096, 19.18], [7.956, 2.473, 17.264], [10.192, 8.084, 12.132], [4.902, 4.737, 15.68], [9.392, 5.863, 16.58], [6.562, 6.886, 16.673], [3.949, 1.82, 16.546], [8.382, 8.647, 16.216], [10.452, 9.533, 17.186], [10.068, 5.492, 20.668], [5.586, 4.216, 19.104], [8.277, 6.184, 10.617], [1.588, 5.104, 15.68], [4.147, 3.736, 11.906]]}, "run_times": ["melt and quench of 2 cells with the learned potential PET-MAD, 64 runs (162 atoms): 2,281 to 5,493 s each on 4 vCPUs (AMD EPYC, Intel Xeon).", "r²SCAN relaxation, 128 runs (162 atoms): 98 to 1,058 s each on 16 vCPUs (AMD EPYC, Intel Xeon).", "HSE06 single point, 4 runs (162 atoms): 398 to 1,083 s each on 16 vCPUs (AMD EPYC, Intel Xeon)."]}